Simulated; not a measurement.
{"formula": "In2O3", "space_group": "Ia-3", "property": "point defect", "of": {"defect": "Mo on In's site", "site": ["In", "24d", 0.2839, 0, 0.25]}, "method": {"name": "DD-RSH-CAM supercell at one k-point, with the atoms relaxed from where r²SCAN left them after a search in PBEsol, and corrected for its size, with r²SCAN's changes of energy in a larger supercell of 160 atoms", "program": "VASP 6.6.1, with our DFT code for the band gap and the permittivities, and pydefect 0.10.1 for the correction", "known_error": "This sort of defect wasn't checked systematically, but donors' levels deeper than 0.1 eV were 0.4 eV from measured ones on average, and anion vacancies' 0.2 eV; those tests had no larger supercell and no relaxation in the hybrid. This method failed a later check on impurities of many sorts, though it would have passed without the cases in Ge. It missed 6 of 24 measured levels, and we allowed at most a fifth. With each missed one put at a band edge, it was off by 19% of the gap on average, and a guess of mid-gap by 28%. That leaves out 82 more, which it hadn't settled or hadn't been run for. Of the 17 in hosts other than Ge it missed 3, and was off by 14%, against that guess's 25%."}, "notes": ["Where Mo has a partly filled d or f shell, its levels are less sure, since its starting structures and spins are r²SCAN's, and a hybrid too can misplace such a shell.", "Each charge's spin was chosen in PBEsol, at a k-point that splits degenerate levels, so a higher one may be the true one. Only the nearest neighbours are listed, so longer bonds may be left out. An element's sites are numbered in the order in which the structure lists them.", "In our tests on nine oxides of Zn, Cd or main-group metals, DD-RSH-CAM's gap was always wider than the measured one, by 0.7 eV on average. So this gap may be too wide, and levels may lie nearer one edge or both than is given.", "The remaining notes are on the crystal's structure and ground state.", "The gap of an oxide of Zn, Cd, In or tetravalent Sn in r²SCAN is often half the real one."], "caution": "Some of these results are doubtful; see the notes after them.", "values": {"host_band_gap_eV": 3.7, "stable_charges": [3, 2, 1, 0], "further_charges_may_be_stable": true, "transition_levels": [{"charges": "+3/+2", "above_valence_band_eV": 2.1, "below_conduction_band_eV": 1.6}, {"charges": "+2/+1", "above_valence_band_eV": 2.83, "below_conduction_band_eV": 0.86}, {"charges": "+1/0", "above_valence_band_eV": null, "below_conduction_band_eV": null}], "capture_of_a_carrier": {"charge_before": 2, "captures": "hole", "zero_phonon_line_eV": 2.1, "relaxation_energy_eV": 1.0, "mean_phonon_energy_meV": 74, "huang_rhys_factor": 13.5, "classical_barrier_to_nonradiative_capture_eV": 0.3, "emission_peak_if_radiative_eV": 1.09, "emission_width_at_300_K_eV": 0.68}}, "structure": {"cell": {"a": 10.158}, "sites": [["In", "8a", 0, 0, 0], ["In", "24d", 0.2839, 0, 0.25], ["O", "48e", 0.0954, 0.1402, 0.6321]], "relaxed_in": "r²SCAN", "starting_structure": "a measured one from the Crystallography Open Database"}, "ground_state": {"method": "r²SCAN", "program": "our DFT code", "energy_above_hull_meV_per_atom": 0, "magnetic_order": "none"}, "notes_on_the_results": {"notes": ["Charges from +3 to −1 were calculated, in a supercell of 80 atoms whose images lie 10.2 Å apart. There, at one mean-value k-point, away from Γ, VASP relaxed 39 defect structures with PBEsol, and then, with r²SCAN, the best at each charge that the defect held. A relaxation stops, often at its first step in the second functional, once it is predicted to gain under 4 meV more in the first or 8 meV in the second, and that gain is counted. One that runs out of steps may have up to 50 meV left. The size correction (after Kumagai and Oba) uses a static permittivity of 10.5. Each of two sites of In had its own search through the charges. The numbers here are for the site In2, on which the defect costs least in PBEsol at a charge of +3.", "VASP then relaxed the perfect cell and four of the defect's structures in DD-RSH-CAM, on the same lattice. The perfect cell's atoms moved by up to 0.02 Å, which gained 0.05 eV, and the defect's structures were given the same moves beforehand. The valence-band top is the perfect cell's highest level, moved by r²SCAN's step from its k-point to the true top. The gap of 3.70 eV is DD-RSH-CAM's by our DFT code on r²SCAN's structure, plus the 0.01 eV by which relaxing widened it at the cell's k-point. DD-RSH-CAM's share of exact exchange falls from 100% at short range to 23% at long range, which is the inverse of the crystal's electronic permittivity, and is half way between at 0.3 Å.", "With r²SCAN, VASP also relaxed the states that are stable or nearly so in a larger supercell, of 160 atoms whose images lie 14.4 Å apart, and corrected them likewise. That changed their energies by −0.03 eV at +3 and −0.04 eV at +2. DD-RSH-CAM wasn't run in that cell, and its energies at those charges are given the same changes.", "As the Fermi level rises through the gap, the defect's charge goes from +3 to +2, then +1, then 0. (+3/+2) lies 2.10 eV above the valence-band top and 1.60 eV below the conduction-band bottom. (+2/+1) lies 2.83 eV above the valence-band top and 0.86 eV below the conduction-band bottom. (+1/0) isn't settled: at a charge of 0, a further electron may well be held like the one before it, but this method can't show by how much. It isn't known whether the defect can turn negative.", "Counting from the valence-band top, the study from r²SCAN's energies, in HSE06's gap of 2.6 eV, has (+3/+2) at 1.76 eV; (+2/+1) not settled; (+1/0) not settled. That puts (+3/+2) 0.84 eV below HSE06's conduction-band bottom. Not all of that study's levels are settled.", "At a charge of +3, it has 6 O at 1.81 to 2.18 Å, where In had 6 O at 2.14 to 2.21 Å. At a charge of +2, with one unpaired electron and 87% of the atoms' spin on one Mo, it has 6 O at 1.86 to 2.17 Å, where In had 6 O at 2.14 to 2.21 Å. At a charge of +1, with two unpaired electrons and 93% of the atoms' spin on one Mo, it has 6 O at 2.00 to 2.16 Å, where In had 6 O at 2.14 to 2.21 Å.", "The defect's own relaxation in DD-RSH-CAM gained 0.15 eV at +3, 0.07 eV at +2 and 0.56 eV at +1.", "At a charge of +2 the defect can capture a hole from the valence-band top, which frees 2.10 eV. The atoms then move, by 2.0 amu^½ Å in mass-weighted distance, and give 1.00 eV to phonons, so the emission peaks at 1.09 eV. Of that relaxation, 0.33 eV is the correction for the cell's size, mostly for the ions' polarisation beyond it. The motion and its forces are only those within the cell. By the forces that set off that motion, the phonons' mean energy is 74 meV, and so the Huang–Rhys factor is 13. That makes the band 0.64 eV wide at half its height in the cold, and 0.68 eV at 300 K. The two states' parabolas cross 0.30 eV up, which is the classical barrier to capture without light. Any error in DD-RSH-CAM's gap passes into these energies. Stiff modes rule the phonons' mean energy, so the Huang–Rhys factor is a lower bound. This hybrid's light wasn't checked against measurement.", "The levels on the other site are only for information, and are from r²SCAN's energies in the first supercell, counted from HSE06's valence-band top. On In1 it costs 0.50 eV more in mid-gap, and has (+3/+2) at 1.63 eV; (+2/+1) at 2.20 eV; (+1/0) not settled. So a lower state on another site may have been missed."]}, "run_times": {"this_property": ["Our DFT code, r²SCAN DFPT permittivity and Born charges with their ground state (40 atoms, 3×3×3 k-mesh, 3×3×3 k-mesh for the density and further k-points of its own for the field's response): 66 s on 16 vCPUs (AMD EPYC).", "Our DFT code, RPA@r²SCAN dielectric matrix at one q-point with its ground state (40 atoms, 1 k-point, 2,186 empty bands, 100 eV screening cutoff): 75 s on 16 vCPUs (AMD EPYC).", "Our DFT code, DD-RSH-CAM single point (40 atoms, 3×3×3 k-mesh): 2.2 min on 16 vCPUs (AMD EPYC).", "Our DFT code, DD-RSH-CAM's screened stand-in single point with band energies (40 atoms, 3×3×3 k-mesh, bands at 4 k-points): 3.5 min on 32 vCPUs (AMD EPYC).", "Our DFT code, r²SCAN single point (40 atoms, 3×3×3 k-mesh): 7 s on 4 vCPUs (AMD EPYC).", "Our DFT code, HSE06 single point with band energies (40 atoms, 3×3×3 k-mesh, bands at 4 k-points): 1.7 min on 32 vCPUs (AMD EPYC).", "Our DFT code, r²SCAN single point with band energies (40 atoms, 32 k-points, bands at 4 k-points): 18 s on 4 vCPUs (AMD EPYC).", "Our DFT code, r²SCAN DFPT Γ-point phonons, permittivity and Born charges with their ground state (40 atoms, 3×3×3 k-mesh, 3×3×3 k-mesh for the density and further k-points of its own for the field's response): 2.6 min on 16 vCPUs (AMD EPYC).", "pydefect, finite-size charge corrections, 48 runs: 2 to 3 s each on 4 vCPUs, summing to 1.7 min.", "Its runs, timed or not, include those on the perfect crystal, and the semilocal search for the defect's structures."]}}